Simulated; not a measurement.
{"formula": "FeSi2", "space_group": "Cmce", "property": "sound speeds, the Debye temperature, and rough estimates of the thermal conductivity", "method": {"name": "Christoffel's equation for sound, starting from the crystal as relaxed in vdW-DF2", "program": "VASP 6.6.1", "run_in": "vdW-DF2", "by_quantity": ["Debye temperature, longitudinal speed of sound, transverse speed of sound: vdW-DF2, from the elastic constants"], "in_general": "The elastic constants, from strained cells in the ground state's own method, give the speeds and the Debye temperature. Cahill's model gives the conductivity of a glass, and Slack's formula a rough one for the crystal, with no scattering calculated and the anharmonicity guessed from Poisson's ratio. In our test on 51 measured crystals, with r²SCAN's elastic constants, Slack's was typically off by a factor of 2.6, either way. The ground state's own program gives the stresses. Our own scripts fit the elastic constants to them, and apply the published formulas."}, "values": {"longitudinal_sound_speed_of_a_polycrystal_in_km/s": 7.79, "shear_sound_speed_of_a_polycrystal_in_km/s": 4.74, "Debye_mean_of_the_sound_speeds_in_km/s": 5.23, "highest_sound_speed_in_any_direction_in_km/s": 7.98, "lowest_sound_speed_in_any_direction_in_km/s": 4.62, "acoustic_impedance_of_a_polycrystal_in_MRayl": 36.4, "Debye_temperature_from_the_elastic_constants_in_K": 658, "least_lattice_thermal_conductivity_at_300_K_by_Cahill's_model_in_W/(m_K)": 1.33, "lattice_thermal_conductivity_at_300_K_by_Slack's_formula_in_W/(m_K)": 19.3}, "structure": {"cell": {"a": 10.126, "b": 7.887, "c": 7.978}, "sites": [["Fe", "8d", 0.2186, 0, 0], ["Fe", "8f", 0, 0.1952, 0.1891], ["Si", "16g", 0.1268, 0.0427, 0.7291], ["Si", "16g", 0.1271, 0.2271, 0.4529]], "relaxed_in": "vdW-DF2", "starting_structure": "a measured one from the Crystallography Open Database"}, "notes_on_the_results": {"notes": ["Sound, from the elastic constants by VASP's vdW-DF2: in a polycrystal 7.79 km/s lengthwise and 4.74 in shear, from a bulk modulus of 143 GPa, a shear modulus of 105 GPa and a density of 4.67 g/cm³. Its acoustic impedance is 36.4 MRayl.", "The three waves' speeds in km/s are 7.47, 4.87 and 4.69 along a; 7.98, 4.87 and 4.71 along b; 7.89, 4.71 and 4.69 along c. Over all directions they range from 4.62 to 7.98.", "Debye temperature: 658 K, from a mean speed of 5.23 km/s, which is over the single crystal's directions and weights the slowest waves most.", "Cahill's model gives 1.33 W/(m K) at 300 K for the conductivity that its lattice would have as a glass, which is roughly the least that it could have.", "Slack's formula gives 19 W/(m K) at 300 K, for 24 atoms in the primitive cell and a Grüneisen parameter of 1.31, which is only guessed from Poisson's ratio, 0.21. No scattering of phonons was calculated."]}, "run_times": {"this_calculation": ["The learned potential PET-OMat, finite-difference Hessian to precondition DFT's relaxation, 6 runs (24 atoms): 12 to 13 s each on 4 vCPUs (AMD EPYC), summing to 75 s.", "VASP, vdW-DF2 relaxation in a fixed cell for the elastic constants, 6 runs (24 atoms, 192 k-points): from 11 min (3 steps) to 18 min (6 steps) on 32 vCPUs (AMD EPYC), summing to 77 min.", "Together these used 41 vCPU-hours."]}}